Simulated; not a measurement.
{"formula": "La2Zn3In2", "space_group": "C2/m", "property": "orbital make-up of the electronic states", "method": {"name": "r²SCAN, with Löwdin's projections of the states", "program": "our DFT code", "known_error": "In our tests on 61 crystals, our DFT code and VASP agreed within 0.05 eV on a centre and 1 point on a share nine times in ten, but another choice of orbitals often changes a share by 10 to 60% of itself, and typically moves a centre by 0.1 eV, or by 0.3 for an early metal's d and 0.7 for a metal's p."}, "notes": ["Our DFT code projects the states on free atoms' orbitals, made orthogonal by Löwdin's method, and our own script averages over energy, so counts and shares are approximate.", "A shell's centre is the mean energy of the middle 80% of its filled states, over all its element's atoms, and its marks are the means around their 10% and 90% points. Its count includes its share of the bonds, so a formally empty shell has one too.", "In our tests against measurement (in arXiv:1505.05245 and arXiv:2007.11150), r²SCAN put the d states of Zn and Cd 1.6 to 3.2 eV too high.", "Energies are from the Fermi level, and states are counted down to −12 eV, or −17 for La 5d, Zn 3d, In 5s and In 5p. A shell may have gaps between its marks, so its centre is a mean and needn't be a level. Weight in a distant band can pull a mark far out, and the centre too.", "Densities of states are of both spins, and are converged to about 5%, except beside narrow peaks and in dips. Those at the Fermi level are averaged over about 0.1 eV, so beside a steep edge they take in its tail.", "The rest of the states lies in shells that aren't named, such as most elements' outer s, or in no orbital, as between the atoms. Most metals' empty p shells aren't projected on, so their neighbours' counts and shares take in part of that weight.", "The d shell of La is wide enough to take in part of the neighbours' states, so its weight in the filled states and at the Fermi level can be too high.", "The f shell of La is empty in the free atom, so its count is mixed in from other states, and its weight in the filled states and at the Fermi level depends much on the projection.", "These states are calculated without spin–orbit coupling, which would split In 5p."], "values": {"filled_shells": {"La 5d": {"electrons_per_atom": 2.4, "centre_eV": -1.76, "lower_mark_eV": -5.6, "upper_mark_eV": -0.2}, "La 4f": {"electrons_per_atom": 0.1, "centre_eV": -1.16, "lower_mark_eV": -4.1, "upper_mark_eV": -0.2}, "Zn 3d": {"electrons_per_atom": 9.9, "centre_eV": -7.28, "lower_mark_eV": -7.7, "upper_mark_eV": -6.9}, "In 5s": {"electrons_per_atom": 1.3, "centre_eV": -5.41, "lower_mark_eV": -7.8, "upper_mark_eV": -2.4}, "In 5p": {"electrons_per_atom": 2.6, "centre_eV": -2.0, "lower_mark_eV": -5.9, "upper_mark_eV": -0.4}}, "states_at_the_fermi_level_per_eV_per_atom": 0.5, "mean_states_per_eV_per_atom_in_ranges_from_the_fermi_level": {"−1.5 to 0 eV": 0.68, "−0.3 to 0 eV": 0.66, "0 to 0.3 eV": 0.43, "0 to 1.5 eV": 0.44}, "shares_at_the_fermi_level_percent": {"La 5d": 50, "In 5p": 24, "La 4f": 5, "In 5s": 1, "Zn 3d": 1, "the rest": 18}, "states_at_the_fermi_level_per_eV_per_atom_of_its_element": {"La 5d": 0.88, "La 4f": 0.09, "Zn 3d": 0.01, "In 5s": 0.02, "In 5p": 0.42}}, "structure": {"cell": {"a": 11.479, "b": 4.597, "c": 6.938, "beta": 114.47}, "sites": [["La", "4i", 0.3496, 0, 0.2316], ["Zn", "2a", 0, 0, 0], ["Zn", "4i", 0.0758, 0, 0.4071], ["In", "4i", 0.3464, 0, 0.7292]], "relaxed_in": "r²SCAN", "starting_structure": "a calculated one from the Alexandria database"}, "ground_state": {"method": "r²SCAN", "program": "our DFT code", "energy_above_hull_meV_per_atom": 62, "magnetic_order": "none"}, "notes_on_the_results": {"notes": ["Within 1.5 eV of the Fermi level the density of states, per eV and atom and averaged over about 0.1 eV, is highest (0.82) at −0.30 eV. It stays above half of that from −1.53 to +0.18 eV, which reaches beyond those 1.5 eV. Within 1.5 eV of the Fermi level it is lowest (0.25) at +1.25 eV."]}, "run_times": {"this_property": ["Our DFT code, r²SCAN single point with density of states (7 atoms, 486 k-points, 2,816-point k-mesh for the density of states): 40 s on 16 vCPUs (AMD EPYC)."]}}